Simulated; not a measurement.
{"subject": "Segregation of S in place of Ti to the coincidence interface of C54 TiSi2(001) with Ru(0001)", "series": ["Guests in place of Ti at the coincidence interface of C54 TiSi2(001) with Ru(0001), in which the guest changes", "S in place of Ti at the interfaces of TiSi2 (C54), in which the other material or the faces that meet changes"], "method": "Plane-wave PAW r²SCAN, at a cutoff of 450 eV, with no spin–orbit coupling, zero-point energy or entropy. The periodic cell has 132 sites and one guest for every 0.79 nm² of the interface, 9.5 Å from its images. Its size is fixed, and its second interface, whose atoms are held, is 14.9 Å away across the TiSi2. The learned potential PET-MAD proposed forms at the interface from 24 starts. r²SCAN relaxed 3 of those forms, mostly the likeliest to be lowest. The perfect crystal, in a cell of 96 sites, was searched likewise. Throughout, the perfect crystal included, the guest replaces one Ti atom. It may prefer another sort of site, which isn't compared here. A guest beside a vacancy wasn't tried, and a large one may lie lower there. Nor was it tried on the sites of the Ru or inside that, where it may lie lower. Relaxations ran to 0.015 eV/Å, looser than the program's default, on 6 k-points with a Gaussian smearing of 0.25 eV. Each energy is a single point on 31 k-points, at a smearing of 0.15 eV, with a search for lower electronic states, extrapolated to no smearing. In those the program solves a few k-points and interpolates to the rest, which isn't its default, and the search's trials take a coarser mesh. The other cells' meshes are about as dense. The other methods are such single points on r²SCAN's lowest structures, scaled to their own volume of TiSi2: PBEsol (360 eV, lengths × 0.996) and RPBE (360 eV, lengths × 1.0114). Neighbours are an element's atoms up to 1.25 times as far as its nearest. A segregation energy is a form's energy less that of the guest's lowest form in the perfect crystal, so a negative one means that the interface binds it. Whether the guest would dissolve or precipitate isn't tested.", "known_errors": "In our tests on 6 cases at interfaces, twice the area moved the lowest segregation energy by 0.04 eV on average (8% of the mean size, and at most 0.11 eV), and the change in the work of separation by 0.07 eV on average (8% of the mean size, and at most 0.18 eV). Harder searches on other potentials found a form over 0.05 eV lower, in the bulk or at the interface, in none of 20 random cases, and on the faces in 4 of 20. None of those tests had a compound wire or SiO2. ", "lab_check": "Too few measurements could be compared to pass or fail our segregation energies at interfaces. Against the only one, a loosely measured enthalpy at Al's interface with Al₂O₃, r²SCAN bound the guest too weakly, by 57% of the measured size.", "clean_interface": {"method": "r²SCAN", "surface_cells_of_wire_and_partner": [1, 3], "angle_between_their_shortest_lattice_vectors_deg": 29.9, "wire_strain_percent": 0, "partner_principal_strains_percent": [2.0, 1.4], "wire_thickness_A": 14.9, "partner_thickness_A": 8.4, "wire_atoms_in_a_full_layer": 12, "wire_atoms_added_at_the_interface": 0, "wires_outer_layers": [{"atoms": 12, "spacing_from_the_partners_first_layer_A": 1.99}], "pairs_across_the_interface": {"Si-Ru": {"shortest_A": 2.45, "within_3.08_A": {"pairs_per_nm2": 30.5, "mean_A": 2.51}}, "Ti-Ru": {"shortest_A": 2.61, "within_3.67_A": {"pairs_per_nm2": 15.3, "mean_A": 2.63}}}, "work_of_separation_J_m2": 4.92, "work_of_parting_one_layer_within_the_wire_J_m2": 3.43, "found_by": "learned potentials' searches over translations and the number of the wire's formula units, with the lowest forms relaxed in r²SCAN. The orientation and termination were chosen, and the interface was kept sharp."}, "in_the_perfect_crystal": [{"form": "in place of Ti", "r²SCAN": {"site_without_the_guest": {"neighbours": "10 Si at a mean 2.67 Å and 4 Ti at a mean 3.19 Å", "Voronoi_volume_A3": 14.0}, "guest_off_that_site_A": 0.98, "guest_to_neighbours_A": {"Si": [2.15, 2.15], "Ti": [2.62, 2.62]}, "guest_Voronoi_volume_A3": 15.4, "largest_move_of_the_host_A": 0.37, "guest_Bader_charge_e": -1.48}}], "at_the_interface": [{"form": "in place of Ti, 1.1 Å from the plane (the tightest site)", "such_places_per_nm2": 5.09, "r²SCAN": {"site_without_the_guest": {"neighbours": "8 Si at a mean 2.70 Å, 3 Ru at a mean 2.63 Å and 2 Ti at a mean 3.14 Å", "Voronoi_volume_A3": 13.8}, "guest_off_that_site_A": 0.5, "guest_to_neighbours_A": {"Ru": [2.23, 2.25, 2.26], "Si": [2.84, 2.86, 2.86, 2.91, 2.93, 2.93, 2.98, 2.99]}, "guest_Voronoi_volume_A3": 14.3, "largest_move_of_the_host_A": 0.18, "guest_Bader_charge_e": -0.52, "segregation_energy_eV": -1.25}}, {"form": "in place of Ti, 2.6 Å from the plane (the roomiest site)", "such_places_per_nm2": 5.09, "r²SCAN": {"site_without_the_guest": {"neighbours": "10 Si at a mean 2.68 Å and 4 Ti at a mean 3.18 Å", "Voronoi_volume_A3": 14.2}, "guest_off_that_site_A": 0.91, "guest_to_neighbours_A": {"Ti": [2.34], "Si": [2.38, 2.4, 2.5, 2.61, 2.82, 2.92]}, "guest_Voronoi_volume_A3": 15.2, "largest_move_of_the_host_A": 0.32, "guest_Bader_charge_e": -1.17, "segregation_energy_eV": -0.29}}], "lowest_form": {"segregation_energy_eV": {"r²SCAN": -1.25, "PBEsol": -1.48, "RPBE": -1.29}, "agreement": "The methods agree on the sign. In r²SCAN, PBEsol and RPBE the interface binds the guest. They span 0.23 eV, or 16% of the largest."}, "cohesion": {"method": "The cell is parted between its two materials by 13 Å of vacuum, with a dipole correction, and relaxed. The change in the work of separation is the guest's energy on the faces less that in its lowest form at the interface (Rice and Wang's measure), so a positive one strengthens it and a negative one embrittles it. This is ideal brittle parting, with no plasticity, and it matters only as far as the guest gathers there. r²SCAN relaxed 3 of the potential's forms on the faces. The two materials stay joined at the cell's second interface.", "lab_check": "This sort missed its lab check, of the sign of a guest's effect on adhesion. With the guest in the lowest form that counted on either face, r²SCAN (in some cases r²SCAN+rVV10) had the right sign in 12 of 13 cases where it lowers a measured adhesion, and in 6 of 11 where it raises one (3 of 11 before we found values on oxides' faces unsound, and stopped counting them). With the guest kept on the wire's face those were 9 of 13 and 9 of 11. Most of the measurements are loose, and a bare face can be far more reactive than a real one.", "with_the_guest_on_the_face_of_the_wire": {"form": "1.4 Å beyond the outermost plane of the face of TiSi2, with one Ti site left empty 3.0 Å away", "r²SCAN": {"site_without_the_guest": {"neighbours": "8 Si at a mean 2.70 Å and 2 Ti at a mean 3.18 Å"}, "guest_off_that_site_A": 2.95, "guest_to_neighbours_A": {"Si": [2.22, 2.22], "Ti": [2.54]}, "largest_move_of_the_host_A": 0.49, "guest_Bader_charge_e": -1.35, "change_in_work_function_eV": 0.25, "segregation_energy_eV": -5.3}, "change_in_work_of_separation_eV_per_guest": {"r²SCAN": -4.05, "PBEsol": -3.35, "RPBE": -3.68}, "at_this_coverage": {"r²SCAN": {"J_m2": -0.83, "percent_of_the_clean_work": -16.8}}, "agreement": "The methods agree on the sign. In r²SCAN, PBEsol and RPBE it lowers the work of this parting, which isn't the easiest. They span 0.70 eV, or 17% of the largest."}, "with_the_guest_on_the_face_of_the_other_material": {"form": "1.6 Å beyond the outermost plane of the face of Ru, with one Ti site left empty on the other face", "r²SCAN": {"site_without_the_guest": {"neighbours": "8 Si at a mean 2.70 Å and 2 Ti at a mean 3.18 Å"}, "guest_to_neighbours_A": {"Ru": [2.3, 2.3, 2.3]}, "largest_move_of_the_host_A": 0.37, "guest_Bader_charge_e": -0.53, "change_in_work_function_eV": 0.11, "segregation_energy_eV": -5.68}, "change_in_work_of_separation_eV_per_guest": {"r²SCAN": -4.43, "PBEsol": -3.94, "RPBE": -3.99}, "at_this_coverage": {"r²SCAN": {"J_m2": -0.9, "percent_of_the_clean_work": -18.3}}, "agreement": "The methods agree on the sign. In r²SCAN, PBEsol and RPBE it lowers the work of separation of the interface. They span 0.49 eV, or 11% of the largest."}, "notes_on_the_results": {"doubts": ["The clean TiSi2 parts more easily within itself, so this isn't where the joint would break, and its own atoms may also gain by staying on the other face."]}}, "structure": {"about": "The lowest form at the interface, relaxed in r²SCAN, in Å, from the guest outwards. The interface is normal to z.", "cell": [[9.515, 0.0, 0.0], [4.715, 8.265, 0.0], [-1.969, -2.081, 23.231]], "atoms": "S 0.00 0.00 0.00; Ru -0.83 -1.46 1.47; Ru -0.83 1.43 1.52; Ru 1.64 -0.01 1.56; Si -2.41 1.46 -0.34; Si -2.49 -1.36 -0.33; Si 0.15 -1.23 -2.58; Si 2.54 -1.37 -0.34; Si 0.20 1.39 -2.57; Si 0.12 -2.91 -0.27; Si 0.05 2.97 -0.29; Si 2.57 1.49 -0.34; Ti -2.27 0.08 -2.58; Ru 1.59 2.76 1.58; Ru 1.63 -2.78 1.62; Ru -3.20 -0.01 1.66; Ti 2.59 0.08 -2.56; Ru 0.00 -0.01 3.71; Si -2.11 -2.58 -2.55; Si -2.24 2.78 -2.58; Si 2.56 -2.63 -2.58; Ru -3.20 2.76 1.60; Ru 3.98 1.36 1.65; Si 2.47 2.79 -2.58; Ru -3.18 -2.79 1.64; Ru -0.78 -4.18 1.69; Ru 2.37 1.35 3.74; Ru -2.37 1.37 3.73; Ru -0.01 2.74 3.74; Ru -2.36 -1.39 3.74; Ru 2.39 -1.37 3.73; Ru 0.01 -2.76 3.73; Ti -2.28 -4.04 -0.50; Ti 4.81 0.08 -0.51; Si -0.97 -0.57 -4.72; Ti 0.14 4.17 -2.54; Si 1.31 0.75 -4.71; Ti -1.03 2.15 -4.71; Ti 1.37 -1.98 -4.72; Si -4.67 -2.74 -0.32; Si -4.63 -1.35 -2.59; Si 4.79 2.82 -0.33; Si 4.95 1.51 -2.59; Si -1.04 -3.38 -4.70; Si -3.44 0.76 -4.72; Ru -5.52 -1.39 1.61; Ru -0.80 1.36 5.80; Ru -0.78 -1.39 5.80; Ru 1.58 -0.02 5.83; Ru -4.75 -0.01 3.75; Si 1.37 3.56 -4.70; Si 3.77 -0.58 -4.72; Ru -2.37 -4.14 3.75; Ti -3.38 -1.97 -4.70; Ti 3.71 2.16 -4.70; Ru 1.58 2.74 5.82; Ru 1.60 -2.76 5.82; Ru -3.17 -0.02 5.85; Ru 4.75 2.74 3.78; Ru -4.75 -2.77 3.77; Si -1.06 0.76 -6.84; Ti 4.91 4.25 -2.54; Si 1.38 -0.58 -6.85; Ru -5.54 -4.12 1.70; Ru 3.96 1.36 5.82; Ru -3.17 2.74 5.82; Ru -3.15 -2.76 5.82; Ru -0.78 -4.14 5.84; Ti -1.02 -1.98 -6.85; Ti 1.34 2.16 -6.84; Si -3.37 -0.59 -6.84; Si 1.34 -3.38 -6.84; Si -1.01 3.55 -6.84; Si 3.70 0.77 -6.84; Ru 0.01 -0.01 7.99; Ti 3.74 -1.98 -6.84; Ti -7.03 -4.07 -0.51; Ru -5.54 -1.38 5.81; Si -5.79 -3.39 -4.70; Si -3.42 -3.37 -6.83; Ru 2.37 1.36 7.91; Ru -2.39 1.36 7.91; Ru 0.01 -2.78 7.91; Ru -2.37 -1.38 7.95; Ru -0.01 2.76 7.95; Ru 2.39 -1.38 7.95; Si 6.13 3.57 -4.71; Si 3.75 3.55 -6.84; Ti 0.16 0.09 -8.97; Ru -5.53 -4.16 5.84; Ru -7.13 -4.15 3.75; Ru -4.74 -0.01 7.99; Ru -2.34 -4.14 7.99; Si -2.25 -1.30 -8.98; Si -2.18 1.49 -8.97; Si 0.22 -2.65 -8.97; Si 2.51 -1.30 -8.98; Si 0.11 2.83 -8.98; Ti 6.10 2.16 -6.84; Si 2.58 1.49 -8.97; Ru -4.75 -2.78 7.91; Ru 4.75 2.76 7.95; Si -0.68 -1.40 9.89; Si -0.74 1.43 9.88; Ti 1.69 0.00 10.06; Ti 2.52 4.22 -8.96; Ti 4.92 0.09 -8.96; Si 1.66 -2.70 9.88; Si 1.68 2.73 9.89; Si -4.54 -2.64 -8.97; Ti -3.07 0.00 10.06; Si 4.87 2.83 -8.98; Si -3.10 -2.70 9.88; Si -3.08 2.73 9.89; Si 4.02 1.43 9.88; Ti -0.67 -4.13 10.06; Si 0.11 -1.29 -11.09; Si 0.20 1.48 -11.10; Ti -2.23 0.10 -11.13; Si -5.44 -1.40 9.89; Ti 2.53 0.09 -11.13; Ru -7.10 -4.14 7.99; Si -2.16 -2.66 -11.10; Si -2.29 2.84 -11.09; Si 2.60 -2.66 -11.10; Si 2.47 2.84 -11.09; Ti 0.13 4.23 -11.13; Si -4.65 -1.29 -11.09; Ti -5.43 -4.13 10.06; Si 4.95 1.47 -11.10; Ti 7.28 4.22 -8.97; Ti 4.89 4.23 -11.13"}, "run_times": ["relaxations with the learned potential PET-MAD, which propose the guest's sites, 3 runs (96 to 132 atoms): 74 to 234 s each on 16 vCPUs (AMD EPYC, Intel Xeon).", "r²SCAN relaxation, 16 runs (96 to 132 atoms): 79 to 2,312 s each on 8 vCPUs (AMD EPYC, Intel Xeon).", "r²SCAN single point, with a search for lower electronic states, in the DFT code, 2 runs (96 atoms): 330 to 478 s each on 8 vCPUs (AMD EPYC, Intel Xeon).", "PBEsol stresses of the perfect crystal, for its lattice, in the DFT code (6 atoms): 76 s on 16 vCPUs (AMD EPYC).", "PBEsol single point, with a search for lower electronic states, in the DFT code, 2 runs (96 atoms): 212 to 216 s each on 8 vCPUs (AMD EPYC).", "RPBE stresses of the perfect crystal, for its lattice, in the DFT code (6 atoms): 59 s on 16 vCPUs (AMD EPYC).", "RPBE single point, with a search for lower electronic states, in the DFT code, 2 runs (96 atoms): 154 to 179 s each on 8 vCPUs (AMD EPYC, Intel Xeon).", "r²SCAN single point, with a search for lower electronic states, in the DFT code, 3 runs (132 atoms): 587 to 1,094 s each on 16 vCPUs (AMD EPYC, Intel Xeon).", "PBEsol single point, with a search for lower electronic states, in the DFT code, 3 runs (132 atoms): 20 to 31 s each on one H100.", "PBEsol single point, with a search for lower electronic states, in the DFT code, 2 runs (132 atoms): 18 to 25 s each on one H200.", "RPBE single point, with a search for lower electronic states, in the DFT code, 3 runs (132 atoms): 18 to 25 s each on one H100.", "RPBE single point, with a search for lower electronic states, in the DFT code (132 atoms): 291 s on 16 vCPUs (AMD EPYC).", "r²SCAN single point, with a search for lower electronic states, in the DFT code (132 atoms): 56 s on one H200.", "r²SCAN single point, with a search for lower electronic states, in the DFT code, 2 runs (132 atoms): 66 to 82 s each on one H100.", "RPBE single point, with a search for lower electronic states, in the DFT code (132 atoms): 22 s on one H200."]}